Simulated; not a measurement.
{"formula": "C7H19Cl2N3OPtS", "space_group": "Cc", "property": "orbital make-up of the electronic states", "method": {"name": "r²SCAN+rVV10, with Löwdin's projections of the states", "program": "our DFT code", "known_error": "In our tests on 61 crystals, our DFT code and VASP agreed within 0.05 eV on a centre and 1 point on a share nine times in ten, but another choice of orbitals often changes a share by 10 to 60% of itself, and typically moves a centre by 0.1 eV, or by 0.3 for an early metal's d and 0.7 for a metal's p."}, "notes": ["Our DFT code projects the states on free atoms' orbitals, made orthogonal by Löwdin's method, and our own script averages over energy, so counts and shares are approximate.", "A shell's centre is the mean energy of the middle 80% of its filled states, over all its element's atoms, and its marks are the means around their 10% and 90% points. Its count includes its share of the bonds, so a formally empty shell has one too.", "What a shell has below the lowest energy that is counted, as in the 2s bands of N, O and F, is left out, so its count can be short.", "Energies are from the valence-band top, and states are counted down to −12 eV. A shell may have gaps between its marks, so its centre is a mean and needn't be a level. Weight in a distant band can pull a mark far out, and the centre too.", "The shares of the highest filled and the lowest empty state are means over any states that are degenerate with them. Those within 0.3 eV can differ, since a flatter band nearby can outweigh that state.", "The rest of the states lies in shells that aren't named, such as most elements' outer s, or in no orbital, as between the atoms. Most metals' empty p shells aren't projected on, so their neighbours' counts and shares take in part of that weight.", "These states are calculated without spin–orbit coupling, which would split Pt 5d.", "The remaining notes are on the crystal's structure and ground state.", "In a crystal of molecules, the gap in r²SCAN+rVV10 was typically 35 to 45% narrower than by G₀W₀ in our tests."], "values": {"filled_shells": {"N 2p": {"electrons_per_atom": 3.5, "centre_eV": -4.58, "lower_mark_eV": -8.9, "upper_mark_eV": -0.2}, "H 1s": {"electrons_per_atom": 0.6, "centre_eV": -5.63, "lower_mark_eV": -9.4, "upper_mark_eV": -3.1}, "Pt 5d": {"electrons_per_atom": 8.6, "centre_eV": -2.13, "lower_mark_eV": -5.5, "upper_mark_eV": -0.5}, "C 2p": {"electrons_per_atom": 3.0, "centre_eV": -5.57, "lower_mark_eV": -8.1, "upper_mark_eV": -3.4}, "O 2p": {"electrons_per_atom": 4.8, "centre_eV": -3.63, "lower_mark_eV": -7.2, "upper_mark_eV": -1.8}, "S 3p": {"electrons_per_atom": 2.4, "centre_eV": -6.76, "lower_mark_eV": -9.0, "upper_mark_eV": -3.5}, "Cl 3p": {"electrons_per_atom": 5.5, "centre_eV": -2.14, "lower_mark_eV": -4.1, "upper_mark_eV": -0.8}}, "shares_within_0.3_eV_of_the_valence_band_top_percent": {"N 2p": 48, "Pt 5d": 29, "Cl 3p": 12, "H 1s": 5, "C 2p": 3, "the rest": 2}, "shares_within_0.3_eV_of_the_conduction_band_bottom_percent": {"Pt 5d": 39, "Cl 3p": 18, "N 2p": 11, "S 3p": 7, "C 2p": 4, "H 1s": 3, "O 2p": 2, "the rest": 15}, "shares_of_the_highest_filled_state_percent": {"N 2p": 45, "Pt 5d": 30, "Cl 3p": 15, "H 1s": 5, "C 2p": 3, "the rest": 2}, "shares_of_the_lowest_empty_state_percent": {"Pt 5d": 39, "Cl 3p": 18, "N 2p": 11, "S 3p": 7, "H 1s": 4, "C 2p": 4, "O 2p": 2, "the rest": 15}}, "structure": {"cell": {"a": 10.018, "b": 19.071, "c": 8.599, "beta": 119.2}, "sites": [["N", "4a", 0, 0.0243, 0], ["N", "4a", 0.0518, 0.1429, 0.0565], ["N", "4a", 0.234, 0.0605, 0.2338], ["H", "4a", 0.0313, 0.284, 0.5786], ["H", "4a", 0.0194, 0.2346, 0.1641], ["H", "4a", 0.0362, 0.0832, 0.5687], ["H", "4a", 0.0405, 0.4315, 0.4068], ["H", "4a", 0.0507, 0.4901, 0.5762], ["H", "4a", 0.1627, 0.4111, 0.6409], ["H", "4a", 0.1595, 0.1759, 0.322], ["H", "4a", 0.1718, 0.0436, 0.5189], ["H", "4a", 0.2011, 0.2285, 0.1802], ["H", "4a", 0.2448, 0.0106, 0.2802], ["H", "4a", 0.2808, 0.4592, 0.2764], ["H", "4a", 0.2872, 0.486, 0.9474], ["H", "4a", 0.3103, 0.4217, 0.4781], ["H", "4a", 0.3275, 0.2257, 0.9669], ["H", "4a", 0.3397, 0.3234, 0.341], ["H", "4a", 0.4175, 0.1893, 0.8481], ["H", "4a", 0.4558, 0.3747, 0.2825], ["H", "4a", 0.4845, 0.4379, 0.8452], ["H", "4a", 0.5069, 0.2866, 0.3522], ["Pt", "4a", 0.4339, 0.1105, 0.3128], ["C", "4a", 0.0518, 0.045, 0.4839], ["C", "4a", 0.0571, 0.4357, 0.5417], ["C", "4a", 0.0987, 0.0757, 0.0982], ["C", "4a", 0.1122, 0.1983, 0.189], ["C", "4a", 0.3357, 0.4671, 0.4206], ["C", "4a", 0.4227, 0.1945, 0.9773], ["C", "4a", 0.4574, 0.3345, 0.3729], ["O", "4a", 0.259, 0.0791, 0.9007], ["S", "4a", 0.4024, 0.1086, 0.0441], ["Cl", "4a", 0.1774, 0.3408, 0.9216], ["Cl", "4a", 0.4616, 0.1147, 0.5999]], "relaxed_in": "r²SCAN+rVV10", "starting_structure": "a measured one from the Crystallography Open Database"}, "ground_state": {"method": "r²SCAN+rVV10", "program": "our DFT code", "energy_above_hull_meV_per_atom": 209, "magnetic_order": "none"}, "run_times": {"this_property": ["Our DFT code, r²SCAN+rVV10 single point with density of states (68 atoms, 4×4×4 k-mesh, 8×8×8 k-mesh for the density of states): 4.3 min on 16 vCPUs (AMD EPYC)."]}}